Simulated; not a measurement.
{"formula": "ZrTi2Cu2Zn2", "space_group": "C2/m", "property": "relaxed structure and formation energy", "method": {"name": "r²SCAN", "program": "dft", "known_error": "On alloys and other crystals with few anions or none in our tests, it missed measured formation enthalpies by 0.05 eV per atom and volumes by 1.5% on average. Its competing phases and elements may have used any of our builds. Put on one zero, their energies agreed within 0.13 meV per atom in nine of ten, but about one magnetic run in fifty ended in another state."}, "notes": ["A learned potential took the relaxation's first steps, and DFT finished it. No distortion of lower symmetry was looked for, except any that an order of spins or orbitals brings, so the crystal may be unstable against one.", "The hull is built from a list of measured and predicted phases of these elements, in the same method. Most of those were relaxed by a learned potential and then loosely by DFT, which in a few left the potential's cell as it was.", "In our tests the cohesive energies of 22 transition metals missed by 0.4 eV per atom on average, and a compound carries its elements' errors in proportion.", "The states at the Fermi level are averaged over about 0.1 eV.", "Our list of phases has no other structure of this formula, so none was compared.", "r²SCAN can give a metal moments that are too large, or that the real one lacks, and can choose the wrong order."], "caution": "Some of these results are doubtful; see the notes after them.", "values": {"formation_energy_eV_per_atom": -0.146, "energy_above_hull_meV_per_atom": 96, "cohesive_energy_eV_per_atom": 3.83, "band_gap_eV": 0.0, "states_at_fermi_level_per_eV_per_atom": 0.6, "unenhanced_sommerfeld_coefficient_mJ_per_K2_per_mol_of_atoms": 1.4, "density_g_per_cm3": 6.86, "volume_Å3_per_atom": 15.38, "magnetic_order": "antiferromagnetic", "kind_of_order_is_decided_in_this_method": false, "net_moment_μB_per_formula_unit": 0.0, "dimensions_of_bonding": 3, "is_polar": false, "nearest_neighbours_Å": {"Cu–Cu": 2.4, "Cu–Zn": 2.54, "Ti–Cu": 2.55, "Zr–Cu": 2.68}, "neighbours": {"Zr": "2 Cu at 2.68 Å, 6 Zn (4 at 2.92 and 2 at 3.01 Å) and 4 Ti at 2.95 Å", "Ti": "5 Cu (2 at 2.55, 1 at 2.57 and 2 at 3.05 Å), 1 Ti at 2.78 Å, 5 Zn (3 at 2.84, 1 at 2.87 and 1 at 2.98 Å) and 2 Zr at 2.95 Å", "Cu": "1 Cu at 2.40 Å, 3 Zn (1 at 2.54 and 2 at 2.66 Å), 5 Ti (2 at 2.55, 1 at 2.57 and 2 at 3.05 Å) and 1 Zr at 2.68 Å", "Zn": "3 Cu (1 at 2.54 and 2 at 2.66 Å), 5 Ti (3 at 2.84, 1 at 2.87 and 1 at 2.98 Å), 3 Zr (2 at 2.92 and 1 at 3.01 Å) and 2 Zn at 3.21 Å"}, "lowest_mixture_of_other_formulas": [{"formula": "TiCu", "space_group": "P4/nmm", "share_of_atoms": 0.571, "formation_energy_eV_per_atom": -0.143, "structure_is_from": "the Materials Project"}, {"formula": "ZrZn2", "space_group": "Fd-3m", "share_of_atoms": 0.429, "formation_energy_eV_per_atom": -0.374, "structure_is_from": "the Materials Project"}], "energy_above_that_mixture_meV_per_atom": 96}, "structure": {"cell": {"a": 9.024, "b": 4.247, "c": 5.629, "beta": 93.61}, "sites": [["Zr", "2a", 0, 0, 0], ["Ti", "4i", 0.3937, 0, 0.3102], ["Cu", "4i", 0.1262, 0, 0.4436], ["Zn", "4i", 0.3051, 0, 0.8107]], "relaxed_in": "r²SCAN", "before_relaxation": {"source": "a calculated one from the Alexandria database", "space_group": "C2/m", "cell": {"a": 9.124, "b": 4.258, "c": 5.658, "beta": 93.33}, "sites": [["Zr", "2a", 0, 0, 0], ["Ti", "4i", 0.3937, 0, 0.3065], ["Cu", "4i", 0.1269, 0, 0.4459], ["Zn", "4i", 0.3046, 0, 0.8142]]}}, "notes_on_the_results": {"notes": ["The formation energy is relative to ω-Zr (lower in r²SCAN than its usual form), ω-Ti (lower in r²SCAN than its usual form), fcc Cu and hcp Zn.", "The magnetic order is undecided, since the lowest states are too close to rank with confidence."]}, "run_times": {"relaxation_and_ground_state": ["The learned potential PET-MAD, first guess at the structure, which DFT may not use (7 atoms): 14 s on 4 vCPUs (AMD EPYC).", "r²SCAN single point, 2 runs (7 atoms): 18 s (96 k-points, spin-polarised) and 19 s (486 k-points, light settings) on 4 vCPUs (Intel Xeon).", "r²SCAN single point, 17 runs (spin-polarised): from 6 s (7 atoms, 512 k-points, light settings) to 2.1 min (28 atoms, 128 k-points, light settings) on 16 vCPUs, summing to 8.4 min.", "r²SCAN relaxation, 3 runs (spin-polarised): from 13 s (7 atoms, 384 k-points, 5 steps) to 57 s (14 atoms, 486 k-points, 4 steps) on 16 vCPUs, summing to 98 s.", "r²SCAN single point, 4 runs (14 atoms, spin-polarised, light settings): from 15 s to 60 s (both of those: 240 k-points) on 16 vCPUs, summing to 2.2 min.", "r²SCAN single point with band energies (14 atoms, 486 k-points, bands at 312 k-points, spin-polarised): 34 s on 16 vCPUs (AMD EPYC).", "Together these used 3.5 vCPU-hours."]}}